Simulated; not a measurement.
{"formula": "Ca2ZnCrN4", "space_group": "Pmn2_1", "property": "Bader charges", "method": {"name": "r²SCAN, with Bader's analysis of the density", "program": "our DFT code", "known_error": "In our tests on over 100 crystals, our DFT code's and VASP's mean charges of an element differed by 0.01 e in the median, and by about 0.3 e at most, in perchlorates, where our DFT code's match a calculation with all the electrons."}, "notes": ["Sites are numbered by element in the order of the structure's list, and are given only where an element's atoms differ by 0.05 e or more.", "A Bader charge is not an oxidation state: in a salt it's usually smaller, and in an alloy it also counts how the atoms share the space.", "Our own script averages the atoms' charges, and gives any maximum of the density on a bond between two like atoms of a non-metal or metalloid to those atoms.", "The remaining notes are on the crystal's structure and ground state.", "The gap in r²SCAN is typically 20 to 30% too narrow, by our tests."], "structure": {"cell": {"a": 6.658, "b": 5.703, "c": 5.57}, "sites": [["Ca", "4b", 0.2474, 0.2279, 0], ["Zn", "2a", 0, 0.7674, 0.0194], ["Cr", "2a", 0, 0.2055, 0.5236], ["N", "2a", 0, 0.0414, 0.2633], ["N", "2a", 0, 0.9977, 0.7478], ["N", "4b", 0.2215, 0.3647, 0.5513]], "relaxed_in": "r²SCAN", "starting_structure": "a calculated one from the Alexandria database"}, "values": {"mean_charges_e": {"Ca": 1.51, "Zn": 1.07, "Cr": 1.78, "N": -1.47}, "charges_of_unlike_sites_e": {"N1": -1.51, "N2": -1.5, "N3": -1.44}, "mean_basin_volumes_Å3": {"Ca": 12.4, "Zn": 12.0, "Cr": 7.7, "N": 15.3}}, "ground_state": {"method": "r²SCAN", "program": "our DFT code", "energy_above_hull_meV_per_atom": 48, "magnetic_order": "none"}, "run_times": {"this_property": ["Our DFT code, r²SCAN single point with Bader charges (16 atoms, 200 k-points): 41 s on 4 vCPUs (AMD EPYC)."]}}